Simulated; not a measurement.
{"subject": "Diffusion of one Mn adatom on Cu(111) under 3% of biaxial compression", "series": ["Adatoms on Cu(111) under 3% of biaxial compression, in which the adatom changes", "Mn adatoms on Cu(111), under strain, in which the biaxial strain changes"], "substrate": "The cell has Cu₆₄ and one adatom, in 9.77 × 9.77 Å at 60°, and is 21.7 Å high. It was cut from the fcc crystal (a = 3.561 Å in r²SCAN+rVV10), with close-packed rows along x, and its lowest 32 atoms are held. The clean slab was relaxed in each semilocal method, also from one random shake, which found nothing lower by over 0.02 eV. No other reconstruction was tried, whatever the real face does.", "method": {"r²SCAN+rVV10": "Plane-wave PAW in the DFT code, with a cutoff of 510 eV (the middle of a smooth one), 3 × 3 k-points centred on Γ, Gaussian smearing of 0.15 eV extrapolated to zero, and a dipole correction. Spin is collinear, with a free moment. Each site and saddle is converged to 0.03 eV/Å on DFT's own forces, and each saddle's DFT curvature along its path is negative or nearly zero, unless a doubt says otherwise. Forces had an SCF tolerance of 1e-6 eV an atom, which is looser than the default. Each energy had the default, and the program's search for lower electronic states.", "PBEsol": "Converged in the same way at its own lattice constant (+0.1%), with a cutoff of 420 eV. Its points began at r²SCAN+rVV10's, and it had no search of its own for other sites or paths.", "RPBE": "Converged in the same way at its own lattice constant (+3.2%), with a cutoff of 420 eV. Its points began at r²SCAN+rVV10's, and it had no search of its own for other sites or paths.", "search": "The learned potential PET-OMat-S v1.0.0, corrected to this case's 14 r²SCAN+rVV10 points, proposed the structures. From 6 unlike places it found 2 sites and traced 1 path between sites, and 6 exchanges with one surface atom, of which DFT followed the lowest if it came within about 0.6 eV of the hops. Every energy here is DFT's, but which sites a saddle joins, and the stability of each point in other directions, rest on that corrected potential. An exchange that DFT didn't follow can still end far below the adatom's lowest site.", "left_out": "The energies have no zero-point or thermal part, and no spin–orbit coupling. The cell is neutral, and the surface has no defects but those named."}, "known_errors": ["No measurement on a strained, capped, alloyed or partly covered metal was compared. Against 87 measured barriers on flat faces, mostly of metals, r²SCAN+rVV10's median error is 26% (0.08 eV), more often too high than too low, which misses our mark of 20%. Between cases that share an adatom or a substrate and differ by over 0.1 eV, it has the right order in 169 of 186 pairs, with a mean error of 47% of the mean difference. The measurements have errors too, and those of different laboratories sometimes differ severalfold. On the 67 that all three have, the median errors are 25% in r²SCAN+rVV10, 26% in PBEsol and 19% in RPBE.", "Against 26 measured adsorption energies of metal atoms, nearly all on metals, r²SCAN+rVV10's median error is 26% (0.53 eV; always guessing the measured median gives 15%), and it binds too strongly in 21. That misses our mark of 10%.", "A harder search from other starts, begun on another potential, was made for 24 random cases of this sort. It changed none of 31 barriers by over 0.03 eV, and 2 more had a value in only one of the searches. Rearranged structures are only met by chance, and it met one over 0.1 eV below the usual search's lowest in 1 of those cases. In one its lowest site was 1.6 eV (20%) higher.", "In 15 random cases on flat metals, two more layers with a finer k-mesh and more vacuum changed barriers by a mean of 0.01 eV (2% of their mean size) and at most 0.03 eV, and adsorption energies by a mean of 0.04 eV (1% or less of their mean size) and at most 0.14 eV. In 1 case the larger cell gave no barrier. In one more the two cells' lowest sites were unlike structures, 2.8 eV apart.", "In 11 random cases on flat metals, a wider cell changed barriers by a mean of 0.01 eV (3% of their mean size) and at most 0.07 eV, and adsorption energies by a mean of 0.04 eV (1% of their mean size) and at most 0.11 eV. In one more the two cells' lowest sites were unlike structures, 1.1 eV apart."], "meanings": "An adsorption energy is from the clean slab and the free atom, and is negative where the atom binds. A barrier for hopping is the highest saddle on the lowest route that was found from the adatom's lowest site to a copy of it, less that site's energy. A structure counts as rearranged, and not as a site, if an atom of the slab has left its place, or if the adatom lies over 2 Å below where it would touch the slab from above (by covalent radii).", "energies_eV": {"barrier for hopping, in the easiest direction": {"r²SCAN+rVV10": 0.023, "PBEsol": 0.021, "RPBE": 0.02}, "adsorption energy": {"r²SCAN+rVV10": -2.635, "PBEsol": -2.78, "RPBE": -1.927}}, "agreement_between_methods": ["The barrier for hopping spans 0.003 eV among these 3 methods, or 14% of their mean size.", "The adsorption energy spans 0.853 eV among these 3 methods, or 35% of their mean size.", "They agree on the sign of each energy that more than one of them gives."], "rates_per_second": {"about": "At 25, 100, 250 and 400 °C, for crossing one copy of that saddle from the site that its barrier counts from, by transition-state theory with no tunnelling or recrossing. Every method takes r²SCAN+rVV10's prefactors, which treat the adatom alone, on a held slab, as a quantum harmonic oscillator. The prefactors haven't been checked against measurements, and an error of 0.1 eV in a barrier changes a rate 49-fold at 25 °C and 5.6-fold at 400 °C.", "hopping, in the easiest direction": {"prefactor": "1.5e12, 1.5e12, 1.5e12, 1.5e12 (from vibrations of 2.1, 2.1 and 5.4 THz at the site, and 2.8 and 5.5 THz across the saddle)", "note": "The barrier is under 3 kT from 25 °C in r²SCAN+rVV10, PBEsol and RPBE. The motion is then no longer by separate hops, and the rate is only a scale.", "r²SCAN+rVV10": "6.3e11, 7.5e11, 9.2e11, 1.0e12", "PBEsol": "6.8e11, 8.0e11, 9.6e11, 1.1e12", "RPBE": "7.0e11, 8.2e11, 9.8e11, 1.1e12", "fastest_over_slowest": "1.1, 1.1, 1.1, 1.1"}}, "routes_in_r²SCAN+rVV10": {"barrier for hopping, in the easiest direction": "Routes of this height span the whole plane. On the corrected potential one of them has 2 moves, of 1.4 and 1.4 Å, and advances by (1.2, 2.1) Å."}, "sites_and_saddles_in_r²SCAN+rVV10": {"lowest site": {"place": "an fcc hollow (above no atom of the second layer)", "nearest_neighbours_A": "2 Cu at 2.47, 1 Cu at 2.48", "height_over_the_clean_slab's_outermost_atom_A": 1.97, "most_displaced_atom_of_the_slab": "Cu, by 0.05 Å", "adatom's_Bader_charge_e": 0.62, "adatom's_Hirshfeld_moment_muB": 4.88, "cell's_moment_muB": 4.97, "change_in_the_work_function_eV": -1.01, "atoms_around_the_adatom_A": "Mn 0.00 0.00 0.00; Cu 0.01 1.42 -2.02; Cu -1.23 -0.73 -2.02; Cu 1.25 -0.73 -2.01; Cu -2.43 1.39 -1.94; Cu 2.45 1.39 -1.94; Cu 0.01 -2.83 -1.94"}, "saddle of the hop": {"energy_over_the_lowest_site_eV": 0.023, "place": "a bridge", "nearest_neighbours_A": "2 Cu at 2.41, 1 Cu at 2.76, 1 Cu at 2.87", "height_over_the_clean_slab's_outermost_atom_A": 1.96, "most_displaced_atom_of_the_slab": "Cu, by 0.11 Å", "adatom's_Bader_charge_e": 0.62, "adatom's_Hirshfeld_moment_muB": 4.87, "cell's_moment_muB": 4.94, "change_in_the_work_function_eV": -1.01, "adatom's_rough_share_of_the_motion_along_the_path": 0.97, "atoms_around_the_adatom_A": "Mn 0.00 0.00 0.00; Cu 1.27 0.08 -2.05; Cu -1.27 0.08 -2.05; Cu 0.00 -2.01 -1.89; Cu 0.00 2.16 -1.89; Cu 2.45 -2.04 -1.95; Cu -2.45 -2.04 -1.95; Cu 2.45 2.20 -1.95; Cu -2.45 2.20 -1.95; Cu 0.00 -0.63 -4.08; Cu 3.68 0.08 -1.97; Cu -3.68 0.08 -1.97"}, "other site 1": {"energy_over_the_lowest_site_eV": 0.012, "place": "an hcp hollow (above an atom of the second layer)", "nearest_neighbours_A": "3 Cu at 2.47", "height_over_the_clean_slab's_outermost_atom_A": 1.97, "most_displaced_atom_of_the_slab": "Cu, by 0.05 Å", "adatom's_Bader_charge_e": 0.62, "adatom's_Hirshfeld_moment_muB": 4.88, "cell's_moment_muB": 4.95, "change_in_the_work_function_eV": -1.01, "atoms_around_the_adatom_A": "Mn 0.00 0.00 0.00; Cu -1.24 0.71 -2.02; Cu 1.25 0.71 -2.01; Cu 0.01 -1.44 -2.01; Cu 0.01 2.81 -1.94; Cu -2.43 -1.41 -1.94; Cu 2.44 -1.41 -1.94; Cu 0.00 -0.01 -4.09"}}, "clean_surface": {"work_function_eV": {"r²SCAN+rVV10": 5.09, "PBEsol": 5.06, "RPBE": 4.65}, "top_layer's_d_band_centre_from_the_Fermi_level_eV": {"r²SCAN+rVV10": {"Cu": -2.75}}}, "free_atom": {"moment_muB": {"r²SCAN+rVV10": 5.0, "PBEsol": 5.0, "RPBE": 5.0}}, "run_times": ["r²SCAN+rVV10 relaxation of a bulk metal in the DFT code (1 atoms): 8 s on 8 vCPUs (AMD EPYC).", "r²SCAN+rVV10 relaxation of a clean slab (64 atoms): 264 s on 16 vCPUs (AMD EPYC).", "search for sites and paths on the learned potential PET-OMat-S v1.0.0 (65 atoms): 103 s on 8 vCPUs (Intel Xeon).", "r²SCAN+rVV10 single points that steer the search in the DFT code, 4 runs (65 atoms): 13 to 16 s each on one H100.", "search for sites and paths on the learned potential PET-OMat-S v1.0.0, corrected to the DFT points so far, 4 runs (65 atoms): 63 to 182 s each on 8 vCPUs (AMD EPYC, Intel Xeon).", "r²SCAN+rVV10 points that settle a minimum, and its search for lower states, in the DFT code, 2 runs (65 atoms): 26 to 31 s each on one H100.", "r²SCAN+rVV10 points that settle a saddle, and its search for lower states, in the DFT code, 2 runs (65 atoms): 39 to 48 s each on one H100.", "r²SCAN+rVV10 single point of a clean slab, with the search for lower states, in the DFT code (64 atoms): 572 s on 16 vCPUs (AMD EPYC 9755).", "r²SCAN+rVV10 states of a free atom in the DFT code (1 atoms): 39 s on 8 vCPUs (AMD EPYC).", "r²SCAN+rVV10 single points for the adatom's vibrations in the DFT code, 2 runs (65 atoms): 30 to 33 s each on one H100.", "PBEsol relaxation of a bulk metal in the DFT code (1 atoms): 7 s on 8 vCPUs (AMD EPYC).", "PBEsol relaxation of a clean slab, 2 runs (64 atoms): 10 to 132 s each on 16 vCPUs (AMD EPYC).", "PBEsol single point of a clean slab, with the search for lower states, in the DFT code (64 atoms): 185 s on 16 vCPUs (AMD EPYC).", "PBEsol states of a free atom in the DFT code (1 atoms): 10 s on 8 vCPUs (AMD EPYC).", "PBEsol points that settle a minimum, and its search for lower states, in the DFT code, 2 runs (65 atoms): 23 to 24 s each on one H100.", "PBEsol points that settle a saddle, and its search for lower states, in the DFT code (65 atoms): 38 s on one H100.", "RPBE relaxation of a bulk metal in the DFT code (1 atoms): 6 s on 8 vCPUs (AMD EPYC).", "RPBE relaxation of a clean slab, 2 runs (64 atoms): 21 to 143 s each on 16 vCPUs (AMD EPYC).", "RPBE single point of a clean slab, with the search for lower states, in the DFT code (64 atoms): 202 s on 16 vCPUs (AMD EPYC).", "RPBE states of a free atom in the DFT code (1 atoms): 13 s on 8 vCPUs (AMD EPYC).", "RPBE points that settle a minimum, and its search for lower states, in the DFT code, 2 runs (65 atoms): 28 to 34 s each on one H100.", "RPBE points that settle a saddle, and its search for lower states, in the DFT code (65 atoms): 35 s on one H100."]}